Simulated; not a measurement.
{"film": "amorphous Ga–Zn oxide (Ga:Zn = 5:1)", "defect": "two H in an oxygen vacancy", "method": "Plane-wave PAW DFT in VASP 6.6.1, with the potentials In_d, Ga_d_GW, Zn, O and H, at 450 eV, in a periodic amorphous cell of about 72 metal atoms, made self-consistent at the one k-point (¼, ¼, ¼). Each run begins with a rough one in PBEsol, which in a charged cell gives a BRMIX warning, as it starts from neutral atoms. Every run is a single point at a structure that r²SCAN relaxed in our DFT code, in a cell that a learned potential had quenched. A defect's structure is a minimum from a search about one site. It needn't be the lowest there, nor its charge the stable one. The cell has one defect for about 100 O, and a uniform background cancels any charge. Its O are matched to the perfect film's by the least movement, which also names any vacant site, and a distance from the defect is from the nearest of that site and its H. r²SCAN and LAK are meta-GGAs, and HSE06 is a screened hybrid. A shift is a core electron's binding energy, as XPS sees it, less its element's mean in the perfect cell. An initial-state shift has no hole, and is that of the depth of r²SCAN's 1s level, for the metals too. A shift with the hole comes from the cost in total energy of taking an electron from one atom's O 1s, In 3d, Ga 2p or Zn 2p shell and out of the cell, while the valence electrons relax, without spin, and the atoms and the other core electrons are held. That cost less the 1s level's depth is set against its mean over eight O, or two atoms of that metal, drawn at random from the perfect cell, and the difference is added to the initial-state shift. A defect's cell is aligned with the perfect one on the levels of the half of the atoms that lie furthest from the defect. The atoms described are any hydroxyl's O, the nearest metal to any H on metal and, where electrons are trapped, the nearby metal or pair of metals whose spheres gain most s electrons in r²SCAN. Beside an H, those must also match the metals that hold the electrons in our DFT code. If that leaves no O or no metal, the most changed one is added, which is that within 4 Å whose 1s level the defect moves most, up or down. In, Ga and Zn count as bonded to O within 2.65, 2.35 and 2.5 Å, and to H within 2.45, 2.2 and 2.25, and H to O within 1.3. Sites with no such form, which can be most of them, give no value. Two sites that lead to one form count once, and a quantity is over those that have it in all its methods.", "film's_making": "The film is modelled by 8 cubic, periodic and stoichiometric cells of 174 atoms, with no surface and no hydrogen of their own. A learned potential cooled each from a melt, at 10 K/ps from 1,900 to 700 K, at no pressure. r²SCAN relaxed the cells to zero pressure, though a cube keeps a shear stress of about 1 GPa, and aged them: it put a vacancy (neutral, and +2) or a proton at each O, or a hydride beside each metal atom, relaxed, undid that and relaxed again, and kept any form that was over 0.04 eV lower with no O–O or metal–metal bond. A wider search can still find lower ones. A sputtered or ALD film isn't made so, and its structure may differ.", "known_errors": "An initial-state shift can have the wrong sign beside a defect: in our first 450 or so defects, r²SCAN's hole added 0.4 to 1.0 eV at a hydroxyl, and took 0.3 to 1.0 eV from a metal with trapped electrons, 0.2 ± 0.1 from a hydride's metal and 0.1 ± 0.2 from an O beside a vacancy. Beside a charged defect that was alone, with no free carriers, the shifts would be roughly 0.2 eV higher for each positive charge and lower for each negative one, which can be 100% of them, and that isn't added. The few drawn atoms leave the zero of the shifts with a hole unsure by about 0.04 eV, or 8% of a shift of 0.5 eV. In five defects' cells, a cutoff of 600 eV or four k-points moved r²SCAN's shifts by at most 0.01 eV, or 2% of their mean size. Between gases, such shifts were within about 5% of those of PySCF with all electrons, though each metal had only two or three gases. No larger cell was tried, and no second code has repeated a film.", "lab_check": "Against hydroxyls' measured O 1s shifts in eight crystalline hydroxides and oxyhydroxides, r²SCAN's were 14% (0.16 eV) off on average, mostly too small, which passes our bar of 25%. LAK's and HSE06's were 12% off. In amorphous InGaZnO₄, ZnGa₂O₄ and ZnAl₂O₄, seven separations of O 1s from a metal's line, less the same in that metal's own oxide, were 92% (0.23 eV) off in r²SCAN, which misses that bar, though the sources themselves scatter by 0.1 to 0.3 eV. The shifts of metal–metal bonds in GaSe and InSe had the right sign and were 33% too small, but are too few for a test. No shift at a vacancy or a hydride was checked.", "summary_of": "XPS shifts", "density_g/cm³": 5.2, "cells": 8, "the Ga 2p shift of the nearest metal to an H on metal at charge +2, with the hole, in eV": {"values": 8, "mean": {"r²SCAN": 0.34, "LAK": 0.32, "HSE06": 0.35}, "standard_deviation": {"r²SCAN": 0.24, "LAK": 0.24, "HSE06": 0.25}, "least": {"r²SCAN": 0.05, "LAK": 0.02, "HSE06": 0.05}, "most": {"r²SCAN": 0.77, "LAK": 0.75, "HSE06": 0.82}}, "the Ga 2p shift of the nearest metal to an H on metal at charge 0, with the hole, in eV": {"values": 16, "how_many_of_those_are_of_a_form_that": {"leaves a lasting rearrangement of the film": 2}, "mean": {"r²SCAN": -0.11, "LAK": -0.11, "HSE06": -0.11}, "standard_deviation": {"r²SCAN": 0.22, "LAK": 0.21, "HSE06": 0.24}, "least": {"r²SCAN": -0.49, "LAK": -0.48, "HSE06": -0.54}, "most": {"r²SCAN": 0.23, "LAK": 0.21, "HSE06": 0.25}, "mean_by_the_atom's_neighbours,_or_for_a_hydroxyl's_H_by_its_O's": {"3 O and 1 H (6 values)": {"r²SCAN": -0.08, "LAK": -0.1, "HSE06": -0.09}, "3 O and 2 H (3 values)": {"r²SCAN": 0.16, "LAK": 0.15, "HSE06": 0.2}, "4 O and 1 H (6 values)": {"r²SCAN": -0.25, "LAK": -0.23, "HSE06": -0.26}}}, "the O 1s shift of a hydroxyl's O at charge +2, with the hole, in eV": {"values": 8, "mean": {"r²SCAN": 1.49, "LAK": 1.6, "HSE06": 1.51}, "standard_deviation": {"r²SCAN": 0.47, "LAK": 0.49, "HSE06": 0.48}, "least": {"r²SCAN": 0.91, "LAK": 0.98, "HSE06": 0.94}, "most": {"r²SCAN": 2.11, "LAK": 2.25, "HSE06": 2.14}}, "the O 1s shift of the most changed O within 4 Å at charge 0, with the hole, in eV": {"values": 8, "how_many_of_those_are_of_a_form_that": {"leaves a lasting rearrangement of the film": 1}, "mean": {"r²SCAN": 0.09, "LAK": 0.09, "HSE06": 0.1}, "standard_deviation": {"r²SCAN": 0.55, "LAK": 0.57, "HSE06": 0.58}, "least": {"r²SCAN": -0.62, "LAK": -0.63, "HSE06": -0.64}, "most": {"r²SCAN": 1.02, "LAK": 1.05, "HSE06": 1.08}}, "the change from the perfect film in the mean initial-state shift of the O other than a hydroxyl's within 4 Å of the defect at charge +2, in eV": {"values": 8, "mean": {"r²SCAN": 0.23}, "standard_deviation": {"r²SCAN": 0.06}, "least": {"r²SCAN": 0.14}, "most": {"r²SCAN": 0.29}}, "the change from the perfect film in the mean initial-state shift of the O within 4 Å of the defect at charge 0, in eV": {"values": 8, "how_many_of_those_are_of_a_form_that": {"leaves a lasting rearrangement of the film": 1}, "mean": {"r²SCAN": -0.03}, "standard_deviation": {"r²SCAN": 0.05}, "least": {"r²SCAN": -0.1}, "most": {"r²SCAN": 0.04}}, "the change from the perfect film in the number of the cell's O other than a hydroxyl's with an initial-state shift of over +0.8 eV at charge +2": {"values": 8, "mean": {"r²SCAN": 2.25}, "standard_deviation": {"r²SCAN": 1.75}, "least": {"r²SCAN": 0.0}, "most": {"r²SCAN": 4.0}}, "the change from the perfect film in the number of the cell's O with an initial-state shift of over +0.8 eV at charge 0": {"values": 8, "how_many_of_those_are_of_a_form_that": {"leaves a lasting rearrangement of the film": 1}, "mean": {"r²SCAN": -0.25}, "standard_deviation": {"r²SCAN": 1.04}, "least": {"r²SCAN": -2.0}, "most": {"r²SCAN": 1.0}}}